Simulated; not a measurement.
{"formula": "La2Rh3ZnSn4", "space_group": "P-4m2", "property": "Mössbauer parameters", "of": {"nucleus": "119Sn"}, "method": {"name": "r²SCAN", "program": "dft", "known_error": "In our tests its isomer shifts missed 27 measured ones by 0.12 mm/s on average, and its splittings were typically a quarter off, and too large for tin(II)."}, "notes": ["The parameters are for atoms at rest. Velocities are for the γ ray of 23.87 keV. The splitting has the sign of eQVzz, for the excited level's tabulated quadrupole moment Q of −132 mb (Stone, IAEA, INDC(NDS)-0833, 2021). A site's number counts its element's sites in the structure's order.", "The isomer shift is against CaSnO₃ or SnO₂, from the density at the nucleus by a straight line that is fitted to the measured shifts of 27 sites. How well it ranks similar crystals hasn't been tested.", "Spin–orbit coupling is left out, which can move the gradients at and beside Sn. In our tests it moved some heavy elements' by next to nothing, and Bi's in Bi₂Se₃ by over half."], "structure": {"cell": {"a": 4.563, "c": 10.659}, "sites": [["La", "2g", 0, 0.5, 0.2476], ["Rh", "1a", 0, 0, 0], ["Rh", "2g", 0, 0.5, 0.6253], ["Zn", "1b", 0.5, 0.5, 0], ["Sn", "1c", 0.5, 0.5, 0.5], ["Sn", "1d", 0, 0, 0.5], ["Sn", "2g", 0, 0.5, 0.8676]], "relaxed_in": "r²SCAN", "starting_structure": "a calculated one from the Alexandria database"}, "values": {"sites": {"Sn1": {"isomer_shift_mm_per_s": 1.64, "quadrupole_splitting_mm_per_s": 0.62, "Vzz_1e21_V_per_m2": -7.51, "asymmetry": 0, "Vzz_axis": "along c"}, "Sn2": {"isomer_shift_mm_per_s": 1.67, "quadrupole_splitting_mm_per_s": 0.6, "Vzz_1e21_V_per_m2": -7.29, "asymmetry": 0, "Vzz_axis": "along c"}, "Sn3": {"isomer_shift_mm_per_s": 1.7, "quadrupole_splitting_mm_per_s": -0.43, "Vzz_1e21_V_per_m2": 5.08, "asymmetry": 0.3, "Vzz_axis": "at right angles to c"}}, "mean_isomer_shift_mm_per_s": 1.68}, "ground_state": {"method": "r²SCAN", "program": "dft", "energy_above_hull_meV_per_atom": 45, "magnetic_order": "none"}, "notes_on_the_results": {"notes": ["By Löwdin's projections, Sn1's valence shell holds 1.32 s and 2.71 p electrons, of which the p orbital along the axis of Vzz holds 1.00 electrons, and the two across it 0.86 each on average; Sn2's valence shell holds 1.33 s and 2.71 p electrons, of which the p orbital along the axis of Vzz holds 0.99 electrons, and the two across it 0.86 each on average; Sn3's valence shell holds 1.42 s and 3.10 p electrons, of which the p orbital along the axis of Vzz holds 1.10 electrons, and the two across it 1.00 each on average. These counts move charge from anions to cations, so they compare only between sites with like neighbours, and to about 0.03 electron. In our tests an imbalance of under 0.2 electron followed the gradient poorly. In a few test crystals an s electron was worth about +3.6 mm/s of shift, and a p electron −0.4."]}, "run_times": {"this_property": ["r²SCAN single point with electric field gradients (10 atoms, 1,800 k-points): 36 s on 16 vCPUs (Intel Xeon).", "r²SCAN single point with electric field gradients (10 atoms, 784 k-points): 35 s on 4 vCPUs (AMD EPYC).", "r²SCAN single point (10 atoms, 384 k-points): 24 s on 4 vCPUs (AMD EPYC).", "Together these used 14 vCPU-minutes."]}}